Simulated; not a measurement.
{"formula": "Y5Ir3", "space_group": "P6_3/mcm", "property": "electric field gradients and quadrupole couplings", "method": {"name": "r²SCAN", "program": "dft", "known_error": "These runs use's own PAW data, which differ from the ground state's."}, "notes": ["The gradients are for atoms at rest. Vzz is the tensor's principal value of largest size. A coupling is the size of eQVzz/h, for the isotope's tabulated quadrupole moment Q (Stone, IAEA, INDC(NDS)-0833, 2021). A site's number counts its element's sites in the structure's order.", "Spin–orbit coupling is left out, which can move the gradients at and beside Ir. In our tests it moved some heavy elements' by next to nothing, and Bi's in Bi₂Se₃ by over half.", "The remaining notes are on the crystal's structure and ground state.", "A real form can lie above another if it is made at high pressure or temperature. DFT can also misrank two forms, as r²SCAN puts rutile above anatase, and hcp Co above bcc."], "caution": "Some of these results are doubtful; see the notes after them.", "structure": {"cell": {"a": 8.307, "c": 6.257}, "sites": [["Y", "4d", "1/3", "2/3", 0], ["Y", "6g", 0.2625, 0, 0.25], ["Ir", "6g", 0.6117, 0, 0.25]], "relaxed_in": "r²SCAN", "starting_structure": "a calculated one from the Materials Project"}, "values": {"sites": {"Y1": {"Vzz_1e21_V_per_m2": 6.31, "asymmetry": 0.0}, "Y2": {"Vzz_1e21_V_per_m2": 2.87, "asymmetry": 0.0}, "Ir": {"Vzz_1e21_V_per_m2": -12.1, "asymmetry": 0.96, "Vzz_axis": "along c", "isotope": "191Ir", "quadrupole_coupling_size_MHz": 239, "highest_NQR_line_MHz": 137}}}, "ground_state": {"method": "r²SCAN", "program": "dft", "energy_above_hull_meV_per_atom": 49, "magnetic_order": "none"}, "notes_on_the_results": {"notes": ["By Löwdin's projections in the DFT code, Ir's d orbitals hold 8.20 electrons, and dxy + dx²−y² − (dxz + dyz)/2 − dz² is −0.03, with z along the axis of Vzz. These counts move charge from anions to cations, so they compare only between sites with like neighbours, and to about 0.03 electron. A positive imbalance makes Vzz more positive, but uneven p orbitals, which aren't counted, often outweigh it.", "The gradient at Ir is less sure than the known error says.", "At Y1 and Y2, a coarser mesh of k-points may change the gradient by up to a quarter, or by 0.04 × 10²¹ V/m² where it is small.", "Where the asymmetry is near 1, Vzz's sign and axis say little.", "The remaining notes are on the crystal's structure and ground state.", "The crystal lies 49 meV per atom above another structure of this formula, one from the Materials Project in space group P4/ncc."]}, "run_times": {"this_property": ["r²SCAN single point with electric field gradients (16 atoms, 640 k-points): 1.7 min on 4 vCPUs (Intel Xeon).", "r²SCAN single point with electric field gradients on a coarser k-mesh as a check (16 atoms, 288 k-points): 70 s on 4 vCPUs (Intel Xeon).", "r²SCAN single point (16 atoms, 288 k-points): 40 s on 4 vCPUs (AMD EPYC).", "Together these used 14 vCPU-minutes."]}}